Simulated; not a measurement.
{"formula": "SnB5O7F3", "space_group": "Cmc2_1", "property": "spin–orbit splittings at the band edges", "method": {"name": "r²SCAN with spin–orbit coupling", "program": "dft", "known_error": "In our tests on 11 semiconductors with no atom heavier than tellurium, r²SCAN's split-off energies were typically 5% under the measured ones (in Carrier and Wei, arXiv:cond-mat/0403409), while its gaps are usually too narrow, and its spin splittings have had only one test against measurement (Sakano et al., arXiv:1205.3005)."}, "notes": ["The bands, and so the gap, were made self-consistent with spin–orbit coupling, with no atom moved.", "Coordinates of k are in the reciprocal axes of the conventional cell.", "The remaining notes are on the crystal's structure and ground state.", "The gap in r²SCAN is typically 20 to 30% too narrow, by our tests.", "With spin–orbit coupling a gap in r²SCAN is usually too narrow, so it needn't be nearer the real one than the gap without."], "values": {"r²SCAN_gap_without_the_coupling_eV": 5.4, "r²SCAN_gap_with_the_coupling_eV": 5.27, "valence_top_at": "near k = (0.62, 0, 0)", "conduction_bottom_at": "near k = (0.21, 0.42, 0.33)", "valence_spin_splitting_meV": 1, "conduction_spin_splitting_meV": 27}, "structure": {"cell": {"a": 9.973, "b": 8.668, "c": 8.098}, "sites": [["Sn", "4a", 0, 0.2233, 0], ["B", "4a", 0, 0.1804, 0.3765], ["B", "8b", 0.136, 0.359, 0.5698], ["B", "8b", 0.2347, 0.2423, 0.312], ["O", "4a", 0, 0.3157, 0.4905], ["O", "8b", 0.1146, 0.1769, 0.2684], ["O", "8b", 0.1515, 0.2759, 0.7227], ["O", "8b", 0.2436, 0.3249, 0.4549], ["F", "4a", 0, 0.0459, 0.4816], ["F", "8b", 0.134, 0.4811, 0.099]], "relaxed_in": "r²SCAN", "starting_structure": "a guess, made by putting other elements into another crystal's structure, and relaxing or resizing it with learned potentials"}, "ground_state": {"method": "r²SCAN", "program": "dft", "energy_above_hull_meV_per_atom": 0, "magnetic_order": "none"}, "notes_on_the_results": {"notes": ["Without the coupling, neither edge is a threefold level that lies clear of the other bands, so no split-off energy is given.", "Spins at the valence edge: the band's two branches lie within 1 meV of each other. The edge is a valley away from the k-points at which time reversal makes them meet, so it has no linear coefficient.", "Spins at the conduction edge: the band's two branches lie 27 meV apart. The edge is a valley away from the k-points at which time reversal makes them meet, so it has no linear coefficient. Of such points the band comes nearest to the edge at the zone-boundary point k = (0.5, 0.5, 0.5), 9.4 meV higher, near which its branches part by 2αk, with α of 0.12 eV Å along [0 0 1] and next to nothing across it."]}, "run_times": {"this_property": ["r²SCAN+SOC single point with band energies (32 atoms, 32 k-points, with a search for the band edges over many further k-points): 79 s on 16 vCPUs (AMD EPYC)."]}}